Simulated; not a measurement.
{"formula": "CdTeO3", "space_group": "Pnma", "property": "a calculation that gave no result", "of": "a U for most anions' p and metals' d shells, and the gap", "method": {"name": "ACBN0, starting from the crystal as relaxed in r²SCAN", "program": "Octopus 16.4", "in_general": "ACBN0 gives most anions' p shells and most metals' filled or filling d shells a U, from their Hartree–Fock energy, self-consistently in PBEsol without spin–orbit coupling. Its orbitals aren't orthogonalised, which can change gaps by 1 eV. A magnet starts from its ground state's order, and its orbitals' states aren't searched. On 67 crystals, four magnetic, our tests missed measured gaps by 0.5 eV on average, and by up to 2.4. Our own scripts read the gaps from them."}, "notes": ["Its times may leave out other runs that it had begun."], "structure": {"cell": {"a": 7.493, "b": 14.566, "c": 11.082}, "sites": [["Cd", "8d", 0.0346, 0.0008, 0.2331], ["Cd", "8d", 0.216, 0.1327, 0.9781], ["Te", "4c", 0.1935, 0.25, 0.2311], ["Te", "4c", 0.4218, 0.25, 0.7304], ["Te", "8d", 0.1947, 0.085, 0.5008], ["O", "4c", 0.1543, 0.25, 0.8522], ["O", "4c", 0.3479, 0.25, 0.0971], ["O", "8d", 0.0195, 0.6501, 0.3327], ["O", "8d", 0.0569, 0.1519, 0.1712], ["O", "8d", 0.083, 0.5965, 0.0772], ["O", "8d", 0.1358, 0.5207, 0.5915], ["O", "8d", 0.2338, 0.5085, 0.8685]], "relaxed_in": "r²SCAN", "starting_structure": "a measured one from the Crystallography Open Database"}, "notes_on_the_results": {"notes": ["The calculation was stopped at our limit on time or memory, which doesn't show that ACBN0 fails here."]}, "run_times": {"this_calculation": ["Octopus, PBEsol ACBN0 self-consistent DFT+U ground state, unfinished (80 atoms, 2×2×2 k-mesh, 44×66×86 real-space grid): 60 min on 60 vCPUs (Intel Xeon)."]}}